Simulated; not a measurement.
{"formula": "C11H13FN2O5", "space_group": "P-1", "property": "relaxed structure and formation energy", "method": {"name": "r²SCAN+rVV10", "program": "dft", "known_error": "On molecular and organic crystals with hydrogen in our tests, none with a Hubbard U, it put 14 formation energies 0.1 eV per atom below their measured enthalpies, and made volumes 5% too small, on average. Its competing phases and elements may have used any of our builds. Put on one zero, their energies agreed within 0.13 meV per atom in nine of ten, but about one magnetic run in fifty ended in another state."}, "notes": ["The hull is built from a list of measured and predicted phases of these elements, in the same method. Most of those were relaxed by a learned potential and then loosely by DFT, which in a few left the potential's cell as it was.", "The formation energy leaves out zero-point energy, which matters with so much hydrogen, and in our tests those of compounds rich in N–H bonds lay 0.06 to 0.19 eV per atom below their measured enthalpies.", "The cohesive energy is relative to free atoms, and not to free molecules.", "An organic compound can lie far above the hull and still keep, since its bonds change only over high barriers.", "The groups are judged by their atoms' distances, and leave out bonds to metals.", "A label such as C1 counts that element's sites, in the structure's order.", "The formation energy is relative to graphite, H₂ molecules, O₂ molecules, N₂ molecules and F₂ molecules.", "Our list of phases has no other structure of this formula, so none was compared.", "In a crystal of molecules, the gap in r²SCAN+rVV10 was typically 35 to 45% narrower than by G₀W₀ in our tests."], "structure": {"cell": {"a": 7.13, "b": 7.495, "c": 10.572, "alpha": 94.14, "beta": 94.2, "gamma": 102.59}, "sites": [["C", "2i", 0.0034, 0.2128, 0.23], ["C", "2i", 0.0331, 0.7583, 0.9948], ["C", "2i", 0.068, 0.1946, 0.1057], ["C", "2i", 0.1896, 0.662, 0.4158], ["C", "2i", 0.2601, 0.6606, 0.8631], ["C", "2i", 0.307, 0.6222, 0.3076], ["C", "2i", 0.3068, 0.6434, 0.0911], ["C", "2i", 0.3343, 0.2083, 0.6279], ["C", "2i", 0.4261, 0.9422, 0.2391], ["C", "2i", 0.4708, 0.7958, 0.1523], ["C", "2i", 0.4805, 0.7748, 0.2915], ["H", "2i", -0.0087, 0.7693, 0.0909], ["H", "2i", 0.0573, 0.5553, 0.4118], ["H", "2i", 0.1508, 0.795, 0.4082], ["H", "2i", 0.198, 0.1464, 0.0935], ["H", "2i", 0.2062, 0.6947, 0.6745], ["H", "2i", 0.2167, 0.1144, 0.6669], ["H", "2i", 0.2531, 0.1538, 0.4431], ["H", "2i", 0.2997, 0.3437, 0.6262], ["H", "2i", 0.279, 0.9583, 0.2415], ["H", "2i", 0.3547, 0.4941, 0.3191], ["H", "2i", 0.3645, 0.5264, 0.0582], ["H", "2i", 0.426, 0.743, 0.5319], ["H", "2i", 0.464, 0.9322, 0.7436], ["O", "2i", 0.0763, 0.1678, 0.3292], ["O", "2i", 0.1853, 0.6041, 0.1895], ["O", "2i", 0.2976, 0.659, 0.5337], ["O", "2i", 0.359, 0.1381, 0.5022], ["O", "2i", 0.4018, 0.5969, 0.8489], ["N", "2i", 0.1576, 0.7138, 0.764], ["N", "2i", 0.1933, 0.6889, 0.982], ["F", "2i", 0.3671, 0.1669, 0.9119]], "relaxed_in": "r²SCAN+rVV10", "before_relaxation": {"source": "a measured one from the Crystallography Open Database", "space_group": "P-1", "cell": {"a": 7.235, "b": 7.719, "c": 10.623, "alpha": 92.94, "beta": 94.61, "gamma": 102.67}, "sites": [["C", "2i", 0.0028, 0.2165, 0.2247], ["C", "2i", 0.0406, 0.7564, 0.9994], ["C", "2i", 0.0618, 0.1984, 0.0991], ["C", "2i", 0.1942, 0.6603, 0.415], ["C", "2i", 0.2603, 0.6613, 0.8667], ["C", "2i", 0.3155, 0.6246, 0.3109], ["C", "2i", 0.3158, 0.6454, 0.0943], ["C", "2i", 0.3325, 0.2061, 0.6263], ["C", "2i", 0.4271, 0.936, 0.2383], ["C", "2i", 0.4731, 0.7945, 0.1546], ["C", "2i", 0.4832, 0.7748, 0.2939], ["H", "2i", 0.0021, 0.7715, 0.0818], ["H", "2i", 0.08, 0.5705, 0.4079], ["H", "2i", 0.1643, 0.7733, 0.4065], ["H", "2i", 0.1725, 0.1551, 0.0867], ["H", "2i", 0.2021, 0.6996, 0.6866], ["H", "2i", 0.2354, 0.1223, 0.6597], ["H", "2i", 0.256, 0.159, 0.444], ["H", "2i", 0.2979, 0.3181, 0.6251], ["H", "2i", 0.2995, 0.9494, 0.2378], ["H", "2i", 0.3586, 0.5188, 0.3249], ["H", "2i", 0.3672, 0.5465, 0.0706], ["H", "2i", 0.4168, 0.735, 0.534], ["H", "2i", 0.4884, 0.9502, 0.7489], ["O", "2i", 0.0799, 0.1736, 0.3222], ["O", "2i", 0.1957, 0.602, 0.1925], ["O", "2i", 0.2946, 0.6594, 0.5357], ["O", "2i", 0.3586, 0.1458, 0.501], ["O", "2i", 0.3999, 0.6011, 0.8509], ["N", "2i", 0.1556, 0.7129, 0.7682], ["N", "2i", 0.1998, 0.689, 0.9858], ["F", "2i", 0.3665, 0.1669, 0.9091]]}}, "values": {"formation_energy_eV_per_atom": -0.41, "energy_above_hull_meV_per_atom": 272, "cohesive_energy_eV_per_atom": 4.78, "band_gap_eV": 3.54, "gap_is_direct": false, "least_direct_gap_eV": 3.61, "density_g_per_cm3": 1.65, "volume_Å3_per_atom": 8.56, "magnetic_order": "none", "covalent_groups_of_non_metals_per_formula_unit": {"C11H13FN2O5": 1}, "dimensions_of_bonding": 0, "is_polar": false, "nearest_neighbours_Å": {"H–O": 0.98, "H–N": 1.04, "C–H": 1.08, "C–O": 1.22, "C–C": 1.35, "C–F": 1.37, "C–N": 1.37}, "neighbours": {"C1": "1 O at 1.24 Å, 1 N at 1.38 Å and 1 C at 1.43 Å", "C2": "1 H at 1.08 Å, 1 C at 1.35 Å and 1 N at 1.37 Å (C–C–N 122°)", "C3": "1 H at 1.08 Å and 2 C at 1.35 and 1.43 Å (C–C–C 119°)", "C4 and C8": "2 H at 1.09 to 1.10 Å (109° apart), 1 O at 1.42 to 1.43 Å and 1 C at 1.49 to 1.52 Å (O–C–C 108 to 109°)", "C5": "1 O at 1.22 Å and 2 N at 1.37 and 1.39 Å", "C6": "1 H at 1.10 Å, 1 O at 1.45 Å and 2 C at 1.52 Å", "C7": "1 H at 1.09 Å, 1 O at 1.41 Å, 1 N at 1.46 Å and 1 C at 1.51 Å", "C9": "2 H at 1.08 Å (115° apart) and 2 C at 1.48 and 1.52 Å (C–C–C 59°)", "C10": "1 F at 1.37 Å and 3 C (1 at 1.48, 1 at 1.49 and 1 at 1.51 Å)", "C11": "4 C (2 at 1.49 and 2 at 1.52 Å)", "H1, H2, H3, H4, H6, H8, H9, H10, H11 and H13": "1 C at 1.08 to 1.10 Å", "H5": "1 N at 1.04 Å, facing 1 O at 1.69 Å (N–H···O 176°)", "H7 and H12": "1 O at 0.98 to 0.99 Å, facing 1 O at 1.67 to 1.70 Å (O–H···O 168 to 174°)", "O1 and O5": "1 C at 1.22 to 1.24 Å", "O2": "2 C at 1.41 and 1.45 Å (108° apart)", "O3 and O4": "1 H at 0.98 to 0.99 Å and 1 C at 1.42 to 1.43 Å", "N1": "1 H at 1.04 Å and 2 C at 1.37 and 1.38 Å (C–N–C 127°)", "N2": "3 C (1 at 1.37, 1 at 1.39 and 1 at 1.46 Å)", "F": "1 C at 1.37 Å"}, "lowest_mixture_of_other_formulas": [{"formula": "NH4HCO3", "space_group": "Pccn", "share_of_atoms": 0.312, "formation_energy_eV_per_atom": -0.965, "structure_is_from": "the Materials Project"}, {"formula": "C", "share_of_atoms": 0.312}, {"formula": "H2O", "space_group": "R-3", "share_of_atoms": 0.188, "formation_energy_eV_per_atom": -1.067, "structure_is_from": "the Materials Project"}, {"formula": "NH4F", "space_group": "P-43m", "share_of_atoms": 0.188, "formation_energy_eV_per_atom": -0.962, "structure_is_from": "our own calculations"}], "energy_above_that_mixture_meV_per_atom": 272}, "measured": ["Measured at 150 K: a = 7.235 Å, b = 7.719 Å, c = 10.623 Å, α = 92.94°, β = 94.61° and γ = 102.67° (Clarkson et al., The Journal of organic chemistry, 2015; COD 4030611). The relaxed volume is 4.8% smaller. In the measured cell, the relaxed fractional coordinates put every atom but H within 0.10 Å of its measured place, and every H within 0.22 Å. A measured place of H is often rough, above all where it was found with X-rays, which hardly see H and put it too near the atom that it is bonded to."], "notes_on_the_results": {"notes": ["DFT reaches this structure both by itself and after a learned potential has taken the relaxation's first steps. No distortion of lower symmetry was looked for, except any that an order of spins or orbitals brings, so the crystal may be unstable against one.", "The strongest bonds, judged by their lengths, form separate C₁₁H₁₃O₅N₂F groups, and the shortest contact between those is H–O at 1.69 Å. Between atoms other than H it is O–O at 2.68 Å.", "The NH₄F in the mixture lies 11 meV per atom below a measured form, which is in space group P6_3mc (COD 2107259).", "No moments survive from a start with parallel spins.", "The band gap is indirect, from the zone-boundary point k = (0, 0.5, 0) to the zone-boundary point k = (0.5, 0, 0). The least direct gap lies at the zone-boundary point k = (0, 0, 0.5). Here k is in the reciprocal axes of the conventional cell."]}, "run_times": {"relaxation_and_ground_state": ["The learned potential PET-MAD, first guess at the structure, which DFT may not use (64 atoms): 45 s on 4 vCPUs (AMD EPYC).", "r²SCAN+rVV10 single point, 2 runs (64 atoms, 18 k-points, spin-polarised): 13 to 18 s each on 16 vCPUs.", "r²SCAN+rVV10 relaxation, 4 runs (64 atoms): from 28 s (12 k-points, 13 steps) to 52 s (18 k-points, 17 steps) on 16 vCPUs (Intel Xeon), summing to 2.7 min.", "r²SCAN+rVV10 single point with band energies, 3 runs (64 atoms, 18 k-points): from 20 s (bands at 15 k-points) to 43 s (bands at 74 k-points) on 16 vCPUs (Intel Xeon), summing to 1.7 min.", "Together these used 81 vCPU-minutes."]}}